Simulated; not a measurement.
{"formula": "Ru", "space_group": "P6_3/mmc", "property": "sound speeds, the Debye temperature, and rough estimates of the thermal conductivity", "method": {"name": "Christoffel's equation for sound, starting from the crystal as relaxed in r²SCAN+D4", "program": "dft", "run_in": "r²SCAN+D4", "by_quantity": ["Debye temperature, longitudinal speed of sound, transverse speed of sound: r²SCAN+D4, from the elastic constants"], "in_general": "The elastic constants, from strained cells in the ground state's own method, give the speeds and the Debye temperature. Cahill's model gives the conductivity of a glass, and Slack's formula a rough one for the crystal, with no scattering calculated and the anharmonicity guessed from Poisson's ratio. In our test on 51 measured crystals, with r²SCAN's elastic constants, Slack's was typically off by a factor of 2.6, either way. The ground state's own program gives the stresses. Our own scripts fit the elastic constants to them, and apply the published formulas."}, "values": {"longitudinal_sound_speed_of_a_polycrystal_in_km/s": 7.1, "shear_sound_speed_of_a_polycrystal_in_km/s": 4.12, "Debye_mean_of_the_sound_speeds_in_km/s": 4.57, "highest_sound_speed_in_any_direction_in_km/s": 7.51, "lowest_sound_speed_in_any_direction_in_km/s": 4.01, "acoustic_impedance_of_a_polycrystal_in_MRayl": 88.8, "Debye_temperature_from_the_elastic_constants_in_K": 573, "least_lattice_thermal_conductivity_at_300_K_by_Cahill's_model_in_W/(m_K)": 1.22, "lattice_thermal_conductivity_at_300_K_by_Slack's_formula_in_W/(m_K)": null}, "structure": {"cell": {"a": 2.699, "c": 4.255}, "sites": [["Ru", "2c", "1/3", "2/3", 0.25]], "relaxed_in": "r²SCAN+D4", "starting_structure": "a measured one from the Crystallography Open Database"}, "notes_on_the_results": {"notes": ["Sound, from the elastic constants by the DFT code's r²SCAN+D4: in a polycrystal 7.10 km/s lengthwise and 4.12 in shear, from a bulk modulus of 346 GPa, a shear modulus of 213 GPa and a density of 12.51 g/cm³. Its acoustic impedance is 88.8 MRayl.", "The three waves' speeds in km/s are 7.05, 4.09 and 4.01 along a; 7.51, 4.01 and 4.01 along c. Over all directions they range from 4.01 to 7.51.", "Debye temperature: 573 K, from a mean speed of 4.57 km/s, which is over the single crystal's directions and weights the slowest waves most.", "Cahill's model gives 1.22 W/(m K) at 300 K for the conductivity that its lattice would have as a glass, which is roughly the least that it could have.", "In r²SCAN+D4 it is a metal, whose electrons carry and scatter heat, so Slack's estimate is left out.", "A scan of these strained cells with the program dftd4 found no sharp step in D4."]}, "run_times": {"this_calculation": ["r²SCAN+D4 relaxation in a fixed cell for the elastic constants, 5 runs (2 atoms, 17,100 k-points): from 5 s (1 step) to 44 s (3 steps) on 16 vCPUs, summing to 89 s.", "dftd4, D4 dispersion coefficients under strain (2 atoms): 1 s on 4 vCPUs (Intel Xeon).", "Together these used 24 vCPU-minutes."]}}